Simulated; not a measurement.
{"formula": "Cs2ReBr5F", "space_group": "I4mm", "property": "band gap", "method": {"name": "HSE06, without phonons or spin–orbit coupling", "program": "dft", "known_error": "In our one test on a magnet of a 4d or 5d metal HSE06's gap was about 2 eV wider than the measured one, and in 44 magnetic insulators of 3d metals it missed by 0.7 eV on average."}, "notes": ["Whether the gap is direct is judged in the zone of the magnetic cell, which is twice as large as the crystal's primitive cell and folds its bands.", "Excitations within a partly filled d shell can absorb light far below this gap.", "Spin–orbit coupling, which is left out, may change this gap.", "The remaining notes are on the crystal's structure and ground state.", "The magnetic orders were compared without spin–orbit coupling, which is strong on Re, and can change which is lowest.", "r²SCAN+rVV10 can choose the wrong magnetic order, or give one to a crystal that really has none."], "values": {"band_gap_eV": 2.86, "gap_type": "indirect", "least_direct_gap_eV": 2.89, "band_gap_with_spin_orbit_eV": null}, "structure": {"cell": {"a": 7.436, "c": 10.583}, "sites": [["Cs", "4b", 0, 0.5, 0], ["Re", "2a", 0, 0, 0.2474], ["Br", "2a", 0, 0, 0.0095], ["Br", "8c", 0.2399, 0.2399, 0.2512], ["F", "2a", 0, 0, 0.4314]], "relaxed_in": "r²SCAN+rVV10", "starting_structure": "a calculated one from the Alexandria database"}, "ground_state": {"method": "r²SCAN+rVV10", "program": "dft", "energy_above_hull_meV_per_atom": 32, "band_gap_eV": 1.79, "band_gap_with_spin_orbit_eV": 1.69, "magnetic_order": "antiferromagnetic"}, "notes_on_the_results": {"notes": ["HSE06 with spin–orbit coupling isn't set up here for magnets. The change that the coupling makes in r²SCAN+rVV10 would leave a gap of 2.76 eV, but what it does to this partly filled shell there needn't hold in HSE06."]}, "run_times": {"this_property": ["HSE06 single point with band energies (18 atoms, 16 k-points, bands at 5 k-points, spin-polarised): 3.4 min on 16 vCPUs (Intel Xeon)."]}}